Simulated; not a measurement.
{"formula": "CoRuSe2", "space_group": "P-4m2", "property": "relaxed structure and formation energy", "method": {"name": "r²SCAN+rVV10", "program": "dft", "known_error": "On layered crystals in our tests, it missed measured formation enthalpies by 0.08 eV per atom and volumes by 1.9% on average. Its competing phases and elements may have used any of our builds. Put on one zero, their energies agreed within 0.13 meV per atom in nine of ten, but about one magnetic run in fifty ended in another state."}, "notes": ["A learned potential took the relaxation's first steps, and DFT finished it. No distortion of lower symmetry was looked for, except any that an order of spins or orbitals brings, so the crystal may be unstable against one.", "The hull is built from a list of measured and predicted phases of these elements, in the same method. Most of those were relaxed by a learned potential and then loosely by DFT, which in a few left the potential's cell as it was.", "In our tests the cohesive energies of 22 transition metals missed by 0.4 eV per atom on average, and a compound carries its elements' errors in proportion.", "The states at the Fermi level are averaged over about 0.1 eV.", "Our list of phases has no other structure of this formula, so none was compared.", "r²SCAN puts the magnetic metals Cr, Fe and Co too low in energy beside many of their compounds, so this crystal's energy above the hull may be too high."], "structure": {"cell": {"a": 3.769, "c": 5.356}, "sites": [["Co", "1a", 0, 0, 0], ["Ru", "1b", 0.5, 0.5, 0], ["Se", "2g", 0, 0.5, 0.2638]], "relaxed_in": "r²SCAN+rVV10", "before_relaxation": {"source": "a calculated one from the Alexandria database", "space_group": "P-4m2", "cell": {"a": 3.817, "c": 5.846}, "sites": [["Co", "1a", 0, 0, 0], ["Ru", "1b", 0.5, 0.5, 0], ["Se", "2g", 0, 0.5, 0.2438]]}}, "values": {"formation_energy_eV_per_atom": -0.194, "energy_above_hull_meV_per_atom": 218, "cohesive_energy_eV_per_atom": 4.47, "band_gap_eV": 0.0, "states_at_fermi_level_per_eV_per_atom": 0.36, "unenhanced_sommerfeld_coefficient_mJ_per_K2_per_mol_of_atoms": 0.85, "density_g_per_cm3": 6.94, "volume_Å3_per_atom": 19.02, "magnetic_order": "none", "dimensions_of_bonding": 2, "is_polar": false, "nearest_neighbours_Å": {"Co–Se": 2.36, "Ru–Se": 2.36}, "neighbours": {"Co": "4 Se at 2.36 Å and 4 Ru at 2.67 Å [CoSe₄ tetrahedron]", "Ru": "4 Se at 2.36 Å and 4 Co at 2.67 Å [RuSe₄ tetrahedron]", "Se": "2 Co at 2.36 Å and 2 Ru at 2.36 Å"}, "shortest_distances_of_other_pairs_Å": {"Co–Co": 3.77, "Ru–Ru": 3.77}, "lowest_mixture_of_other_formulas": [{"formula": "RuSe2", "space_group": "Pa-3", "share_of_atoms": 0.75, "formation_energy_eV_per_atom": -0.55, "structure_is_from": "the Materials Project"}, {"formula": "Co", "share_of_atoms": 0.25}], "energy_above_that_mixture_meV_per_atom": 218}, "notes_on_the_results": {"notes": ["Through its 4 Se, Co shares edges with 4 Ru, and corners with 4 Co (Co–Se–Co 106°). Through its 4 Se, Ru shares edges with 4 Co, and corners with 4 Ru (Ru–Se–Ru 106°).", "The strongest bonds, judged by their lengths, form layers, and the shortest contact between those is Se–Se at 3.68 Å.", "The formation energy is relative to ferromagnetic fcc Co (lower in r²SCAN+rVV10 than its usual form), hcp Ru and trigonal Se.", "No lower state came from starting with parallel or opposed spins."]}, "run_times": {"relaxation_and_ground_state": ["The learned potential PET-OMat, first guess at the structure, which DFT may not use (4 atoms): 9 s on 4 vCPUs (AMD EPYC).", "r²SCAN+rVV10 single point, 16 runs: from 8 s (4 atoms, 512 k-points, light settings) to 47 s (8 atoms, 196 k-points, spin-polarised, light settings) on 4 vCPUs (AMD EPYC), summing to 5.4 min.", "r²SCAN+rVV10 single point (8 atoms, 256 k-points, spin-polarised, light settings): 13 s on 16 vCPUs (AMD EPYC).", "r²SCAN+rVV10 relaxation, 2 runs (4 atoms, 490 k-points): 9 s (2 steps) and 22 s (7 steps) on 4 vCPUs (AMD EPYC).", "r²SCAN+rVV10 relaxation, 5 runs: from 14 s (4 atoms, 490 k-points, spin-polarised, 8 steps) to 2.2 min (8 atoms, 1,458 k-points, spin-polarised, 7 steps) on 16 vCPUs (AMD EPYC), summing to 3.4 min.", "r²SCAN+rVV10 single point (4 atoms, 400 k-points, spin-polarised, light settings): 36 s on 4 vCPUs (AMD EPYC).", "r²SCAN+rVV10 single point with band energies (4 atoms, 576 k-points, bands at 260 k-points): 20 s on 4 vCPUs (AMD EPYC).", "Together these used 86 vCPU-minutes."]}}